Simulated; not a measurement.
{"formula": "BaMg2Ag2Ga2", "space_group": "R-3m", "property": "electric field gradients and quadrupole couplings", "method": {"name": "r²SCAN", "program": "dft", "known_error": "In our tests on 74 crystals, 83 quadrupole couplings of various elements lay typically 10% from the measured ones, and within 25% four times in five, though small ones can be far off."}, "notes": ["The gradients are for atoms at rest. Vzz is the tensor's principal value of largest size. A coupling is the size of eQVzz/h, for the isotope's tabulated quadrupole moment Q (Stone, IAEA, INDC(NDS)-0833, 2021)."], "caution": "Some of these results are doubtful; see the notes after them.", "values": {"sites": {"Ba": {"Vzz_1e21_V_per_m2": -2.23, "asymmetry": 0.0, "isotope": "137Ba", "quadrupole_coupling_size_MHz": 12.7, "highest_NQR_line_MHz": 6.36}, "Mg": {"Vzz_1e21_V_per_m2": 0.43, "asymmetry": 0.0, "isotope": "25Mg", "quadrupole_coupling_size_MHz": 2.08, "highest_NQR_line_MHz": 0.623}, "Ag": {"Vzz_1e21_V_per_m2": 5.16, "asymmetry": 0.0}, "Ga": {"Vzz_1e21_V_per_m2": -1.58, "asymmetry": 0.0, "Vzz_axis": "along c (towards a neighbouring Mg)", "isotope": "69Ga", "quadrupole_coupling_size_MHz": 6.51, "highest_NQR_line_MHz": 3.26}}}, "structure": {"cell": {"a": 4.565, "c": 27.107}, "sites": [["Ba", "3a", 0, 0, 0], ["Mg", "6c", 0, 0, 0.1394], ["Ag", "6c", 0, 0, 0.4407], ["Ga", "6c", 0, 0, 0.2477]], "relaxed_in": "r²SCAN", "starting_structure": "a calculated one from the Alexandria database"}, "ground_state": {"method": "r²SCAN", "program": "dft", "energy_above_hull_meV_per_atom": 80, "magnetic_order": "none"}, "notes_on_the_results": {"notes": ["At Ga, a coarser mesh of k-points changes the gradient by 5%.", "By Löwdin's projections, Ga's p orbital along the axis of Vzz holds 1.08 electrons, and the two across it 0.96 each on average. These counts move charge from anions to cations, so they compare only between sites with like neighbours, and to about 0.03 electron. In our tests an imbalance of under 0.2 electron followed the gradient poorly.", "At Ba, Mg and Ag, a coarser mesh of k-points may change the gradient by up to a quarter, or by 0.04 × 10²¹ V/m² where it is small."]}, "run_times": {"this_property": ["r²SCAN single point with electric field gradients (7 atoms, 2,700 k-points): 14 s on 16 vCPUs (Intel Xeon).", "r²SCAN single point with electric field gradients (7 atoms, 1,372 k-points): 24 s on 4 vCPUs (AMD EPYC).", "r²SCAN single point (7 atoms, 578 k-points): 19 s on 4 vCPUs (AMD EPYC).", "Together these used 6.6 vCPU-minutes."]}}